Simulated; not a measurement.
{"fragment": "Rh(cyclo[C(CH2)CHCHCHCH])", "formula": "RhC6H6", "face": "Rh(100)", "about": "Part of a network of reactions for the thermal atomic layer deposition of Rh on itself. The slab was cut from the crystal at rev-vdW-DF2's lattice (a = 3.811 Å), and is 7.6 Å thick, with its lowest 60% of atoms held. In rev-vdW-DF2 its surface energy is 14% above that of the lowest face that was tried, (111). In rev-vdW-DF2's tests of this slab with Cl, CO and an adatom, a finer k-mesh than the energies' moved an energy of adsorption by up to 0.01 eV (0.6%), a wider cell (where the site was the same) by 0.007 eV (0.4%), and more held layers by 0.02 eV (1.1%), where the percentages are of those energies' mean size.", "method": "Plane-wave PAW DFT. rev-vdW-DF2 made the structures and vibrations, from starts that learned potentials proposed, and r²SCAN+rVV10, optB88-vdW and RPBE are single points on those structures. optB88-vdW is close kin to rev-vdW-DF2, so their agreement shows little, and RPBE has no dispersion, so it binds large fragments too weakly. A star marks what is adsorbed. Each fragment is alone in its cell on a clean face, where a film that grows is crowded and rough. Energies are electronic, with no zero-point energy unless they say so. The slab is Rh80, with its lowest 48 atoms held, in a cell of 1.16 nm² by 25 Å, with a dipole correction. Its k-mesh is 2×2 shifted for structures and 3×3 for energies, which are extrapolated from a Gaussian smearing of 0.2 eV. Each energy had a search for lower electronic states. rev-vdW-DF2's also tested for a magnet, and the other methods have spin only where it found one. Free molecules and solids were relaxed in rev-vdW-DF2 too, in cells and meshes of their own, and each method has one cutoff for them and the slab. Atoms count as bonded within 1.22 times the sum of their covalent radii plus 0.1 Å, and hollows of different stacking aren't told apart. Wavenumbers are with the slab held still, so by the reduced mass the stretch of a bond to one of its atoms is too low, by up to about half where that atom is much the lighter.", "search": "The learned potential PET-MAD relaxed 112 starts, which were made by docking it at random sites. It then tried 96 changes to the lowest. Another learned potential relaxed 144 more starts. DFT relaxed 3 of the proposed structures.", "known_errors": ["Against 9 binding energies of H, O and small molecules on Ru, Rh and Ir, derived from measurements, the mean absolute error was 0.33 eV (29% of the mean size) in rev-vdW-DF2, 0.49 (43%) in r²SCAN+rVV10, 0.33 (29%) in optB88-vdW and 0.29 (25%) in RPBE. In rev-vdW-DF2, all of them were too strong. RPBE's error is mostly that of NH₃ and two alkanes, which it binds too weakly or not at all. In rev-vdW-DF2, 7 differences between them of over 0.2 eV (0.61 on average) were 25% off, and 100% had the right sign. So rev-vdW-DF2 missed our pass mark (0.2 eV and 25%, with differences under 50% off and 85% right in sign). Trends between faces are barely tested. No measured case had a halogen, a precursor or a large ligand, or was on Mo or a compound.", "In all 26 whole reactions that were checked against tabulated enthalpies (of metal halides, carbonyls and RuO₄), all four methods put the way from the gaseous precursor to the film too far uphill, by a mean 1.6 to 1.9 eV a molecule (47% to 57% of the mean size). Their spread doesn't show this error, and how it's shared among the steps is unknown.", "A random 75 early fragments were searched again, about three times as hard and from another seed. In rev-vdW-DF2 that found a state over 0.1 eV lower (3% of a mean formation energy) in 6 of them, by at most 0.8 eV. The larger ones among them had had about 50 to 65 starts on PET-MAD, where later ones have 112."], "first_starts_that_became_something_else_on_PET-MAD": {"Rh(cyclo[C(CH2)CCHCHCH])* + H*": 1, "Rh(cyclo[C(CH2)CHCCHCH])* + H*": 1}, "formation_energy_eV": {"reaction": "Rh(solid) + 6 CH4(g) → Rh(cyclo[C(CH2)CHCHCHCH])* + 9 H2(g)", "rev-vdW-DF2": 4.66, "r²SCAN+rVV10": 5.14, "optB88-vdW": 4.71, "RPBE": 6.87, "range": "2.21 eV, 41% of their mean size (0.48 eV without RPBE)", "signs": "agree"}, "in_rev-vdW-DF2": {"bonded": "Rh to 4 Rh; C to 1 Rh (×5)", "bonds_to_the_slab_Å": {"Rh1–Rh(s)": [2.5, 2.5, 2.5, 2.64], "C5–Rh(s)": [2.2], "C6–Rh(s)": [2.13], "C8–Rh(s)": [2.23], "C10–Rh(s)": [2.22], "C12–Rh(s)": [2.13]}, "own_bonds_Å": {"Rh1–C2": 2.05, "C2–C5": 1.47, "C5–C6": 1.49, "C6–C8": 1.47, "C8–C10": 1.44, "C5–C12": 1.49, "C10–C12": 1.47}, "bader_charge_e": -0.18, "bader_charges_e": {"Rh1": 0.08, "C2": -0.12, "C5": -0.06, "C6": -0.09, "C8": -0.09, "C10": -0.09, "C12": -0.09}, "work_function_eV": {"clean": 5.37, "with_it": 4.51}, "d_band_centre_of_the_bonded_atoms_when_clean_eV": -1.69, "largest_move_of_a_slab_atom_Å": 0.18, "wavenumbers_cm-1": "87 108 109 118 159 170 309 310 337 399 478 577 590 600 646 746 758 784 794 860 873 936 940 960 987 1029 1129 1184 1221 1298 1303 1339 1375 2912 2986 3019 3020 3084 3096", "poses_and_their_eV_above_it_on_the_structures_mesh": [["Rh to 4 Rh; C to 1 Rh (×5)", 0.0], ["Rh to 4 Rh; C to 1 Rh (×4)", 0.29], ["Rh to 4 Rh; C to 1 Rh (×4)", 0.38]], "structure_Å": "Rh1 0.00 0.00 1.68; C2 1.13 -1.13 2.97; H3 1.68 -0.37 3.56; H4 0.38 -1.67 3.57; C5 1.99 -1.99 2.15; C6 1.77 -3.46 2.06; H7 0.91 -3.90 2.60; C8 3.08 -4.10 2.12; H9 3.22 -5.12 2.49; C10 4.10 -3.09 2.12; H11 5.12 -3.23 2.49; C12 3.47 -1.77 2.06; H13 3.90 -0.92 2.60; Rh(s) -1.41 -1.27 0.05; Rh(s) -1.46 1.46 0.03; Rh(s) 1.39 -1.39 0.13; Rh(s) 1.27 1.41 0.05; Rh(s) 1.31 -4.01 0.05; Rh(s) 4.03 -4.03 0.10; Rh(s) 4.01 -1.31 0.05"}, "notes_on_the_results": {"doubts": ["It has a ring that lies on the slab, and holds its Rh by only one carbon, so it's well on the way to splitting."]}, "run_times": ["a search for a fragment's poses with the learned potential PET-MAD (93 atoms): 745 s on 16 vCPUs (Intel Xeon).", "relaxations with a learned potential, and not DFT (93 atoms): 23 s on one shared H100.", "rev-vdW-DF2 relaxation of a slab, 4 runs (80 to 93 atoms): 67 to 296 s each on 16 vCPUs (AMD EPYC, Intel Xeon).", "rev-vdW-DF2 single point on a slab, with a search for lower electronic states, 3 runs (80 to 93 atoms): 36 to 549 s each on 16 vCPUs (AMD EPYC, Intel Xeon).", "r²SCAN+rVV10 single point on a slab, with a search for lower electronic states, 2 runs (80 to 93 atoms): 157 to 291 s each on 16 vCPUs (AMD EPYC).", "optB88-vdW single point on a slab, with a search for lower electronic states, 2 runs (80 to 93 atoms): 129 to 268 s each on 16 vCPUs (Intel Xeon).", "RPBE single point on a slab, with a search for lower electronic states, 2 runs (80 to 93 atoms): 79 to 153 s each on 16 vCPUs (AMD EPYC, Intel Xeon).", "rev-vdW-DF2 force constants of an adsorbate by finite differences in the DFT code, 3 runs (93 atoms): 505 to 927 s each on 16 vCPUs (AMD EPYC, Intel Xeon)."]}